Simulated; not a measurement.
{"formula": "Ag4(SO4)Te", "space_group": "P2_13", "property": "refractive index and optical absorption", "method": {"name": "r²SCAN by independent particles, moved to HSE06's gap, without excitons, local fields, phonons or spin–orbit coupling", "program": "dft", "known_error": "In our tests on 54 crystals with direct gaps over 1.2 eV, it missed the refractive index measured below the gap by 3% on average, while Abbe numbers were about a quarter too high, and absorption near the edge was often only half the measured."}, "notes": ["If p, d or f levels of Te form a band edge, spin–orbit coupling mixes them, which can brighten a weak or forbidden transition, though not one that parity forbids.", "The onsets share the error of HSE06's gap. In our tests on 80 compounds of Cu or Ag, HSE06 missed the measured gap by 0.35 eV on average, and was usually too narrow.", "The remaining notes are on the crystal's structure and ground state.", "r²SCAN puts Cu's and Ag's filled d levels too high, so such a compound's gap is typically 0.8 to 1.5 eV too narrow, and can close."], "caution": "Some of these results are doubtful; see the notes after them.", "values": {"refractive_index_at_long_wavelengths": 2.48, "electronic_permittivity": 6.16, "refractive_index_at_589_nm": 2.87, "abbe_number": null, "onset_of_direct_absorption_at_1_per_μm_eV": 1.95, "onset_above_band_gap_eV": 0.13, "onset_of_direct_absorption_at_10_per_μm_eV": 2.63, "direct_absorption_at_589_nm_per_μm": 2.0, "efficiency_of_an_ideal_solar_cell_0.5_μm_thick_by_direct_absorption_percent": 21.4}, "structure": {"cell": {"a": 8.741}, "sites": [["Ag", "4a", -0.0093, -0.0093, -0.0093], ["Ag", "12b", 0.0256, 0.0976, 0.2919], ["Te", "4a", 0.6791, 0.6791, 0.6791], ["S", "4a", 0.3737, 0.3737, 0.3737], ["O", "4a", 0.2769, 0.2769, 0.2769], ["O", "12b", 0.0395, 0.5127, 0.7799]], "relaxed_in": "r²SCAN", "starting_structure": "a calculated one from the Materials Project"}, "ground_state": {"method": "r²SCAN", "program": "dft", "energy_above_hull_meV_per_atom": 0, "magnetic_order": "none"}, "notes_on_the_results": {"notes": ["Every transition is moved up by 0.54 eV, which makes the least direct gap 1.89 eV, as in HSE06. The band gap in HSE06 is 1.82 eV, and without phonons nothing is absorbed between the two.", "The transition across r²SCAN's least direct gap, at Γ, is weak: its Kane energy 2|p|²/m is 0.67 eV, as a mean over polarisations. That is summed over the 3 transitions within about 0.03 eV of the lowest. The first transition at that point whose mean Kane energy is 1 eV or more lies 0.62 eV higher.", "Up to 9 eV, the mean ε₂, smoothed, has peaks of 8.2 at 3.4 eV and 5.6 at 5.1 eV.", "Light of 589 nm lies above the direct gap, so the index there is the real part of a complex one, which we haven't tested and which can change fast with the wavelength. The index rises by 0.3264 from 656 to 486 nm, for an Abbe number of 5.7, which doesn't count, since the crystal absorbs at or near those wavelengths.", "Sunlight (AM1.5G) offers 19.2 mA/cm² above the band gap of 1.82 eV, of which a film 500 nm thick on a mirror, with no reflection at its front, absorbs 15.4 by direct transitions. With only the radiative loss of a perfect absorber with that gap, a film's efficiency would be 21.4%.", "Spin–orbit coupling, which is left out, narrows the least direct gap by 0.08 eV, and may move the onsets by as much.", "The remaining notes are on the crystal's structure and ground state.", "The crystal's relaxation moved far from the starting structure."]}, "run_times": {"this_property": ["HSE06 single point with band energies (40 atoms, 3×3×3 k-mesh, bands at 1 k-point): 77 s on 32 vCPUs (AMD EPYC).", "r²SCAN single point with independent-particle optics (40 atoms, 32 k-points, 135 empty bands): 8.2 min on 16 vCPUs (AMD EPYC).", "r²SCAN single point with independent-particle optics (40 atoms, 32 k-points, 1 k-point for the optics, 53 empty bands): 3.7 min on 4 vCPUs (AMD EPYC 7R43).", "Together these used 3.1 vCPU-hours."]}}